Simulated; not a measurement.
{"subject": "A step of wet etching: the Si–H bond of SiH₂(GeH₃)–H, attacked in water by F⁻ with NH₄⁺, with 3 further water molecules", "context": "The cluster is a free molecule that stands for one site of SiGe, with no lattice to hold it. The etchant is met in ammonium fluoride. Clusters and etchants are crossed systematically, so this needn't be a workable etch, and one step's rate isn't a film's etch rate.", "cluster_smiles": "[GeH3][SiH2:1][H:2]", "etchant_smiles": "[F-:3].[NH4+]", "numbered_atoms": "1 is the centre, 2 leaves it, and 3 or an atom like it attacks. Protons on N, O, S and halogens are free to move, so the names are of the starting forms.", "total_charge": 0, "method": {"search": "A learned potential (OrbMol-v2), with a correction for the solvent that we fitted to DFT, searched at random for the complexes, intermediates and saddles, with protons passing directly or by way of the other molecules. It kept only paths on which the named etchant breaks the named bond, though a water may bind the centre too, and which leave the cluster's other bonds whole. So an attack by another of the molecules, on another bond or on a capping group may be faster. Most of that search ran on a quicker network that we taught to copy the potential, which then refined the lowest. All structures are closed shells, so no path by way of radicals, or of the solid's own electrons and holes, was searched.", "structures_and_vibrations": "B3LYP-D4 in PySCF, in a C-PCM continuum of water with SMD's radii (but at least 2 Å for metals), then converged the lowest candidates, followed each saddle downhill to both its ends by relaxations in short steps, and gave the vibrations, by differences of its forces. Its basis is def2-SVP on H to F, and def2-TZVP on heavier atoms without the main groups' f functions, with diffuse functions on N, chalcogens and halogens. Every structure, vibration and energy here is from DFT or beyond. ", "energies": "Final energies are single points by PySCF, in the def2-TZVPD basis with density fitting, in SMD's continuum of water at 25 °C, with SMD18's radii for Br and I and at least 2 Å for each metal. Elements past Kr have def2's scalar-relativistic core potentials, and there is no other relativity, no spin–orbit coupling and no counterpoise correction. The second continuum is C-PCM, with 1.2 times the van der Waals radii (1.32 Å for H, and at least 2.4 Å for metals) and no surface tensions. The values in a vacuum are on the same structures. There most ions with two or more negative charges don't bind their last electrons, which only the basis holds in. CCSD(T) is a composite estimate of its basis limit in a vacuum, with ωB97M-V's solvation energy added: Hartree–Fock in quadruple zeta, MP2's correlation extrapolated from triple and quadruple zeta (both by PySCF), and Psi4's DLPNO-CCSD(T) less its local MP2 in triple zeta, with its normal cut-offs, but for a tight one on pairs and looser ones on triples. The bases are jun-cc-pV(n+d)Z for H, B to F and Al to Cl, cc-pwCVnZ for the d block, and aug-cc-pwCVnZ less its highest diffuse shell for the heavier p block, with core potentials from Cu on. The d block's outer cores and the heavier p block's d shells are correlated, and other cores are frozen. On 14 small reactions of ours, the local approximation was 0.014 eV (0.6% of their mean size) from canonical CCSD(T) on average, and at most 0.04 eV (3%), and bound every complex a little too weakly.", "charges_and_bond_orders": "Charges, Wiberg's bond orders (both in intrinsic atomic orbitals) and frontier levels are ωB97M-V's in SMD. Atoms are numbered by their lines in that point's own structure, and angles are in degrees.", "free_energies": "A free energy adds to each method's energy the zero-point and thermal terms of a rigid rotor and harmonic oscillator, with Grimme's free-rotor entropy for soft modes, at 1 mol/L. Each state is the lowest arrangement that was found for it, with no symmetry number or entropy of conformers, so values are for one bond. Changes of conformer and of hydrogen bonds, the moves of protons away from an intermediate's centre or within the reactants' and products' complexes, and a metal's uptake of water are all taken to be fast.", "barriers_and_rates": "The barrier is the largest rise in free energy along the path, from the separate reactants, their complex, or any intermediate that is reached before that rise's top. B3LYP-D4, with estimated thermal terms, judges which minima off the path are so reached. But where such a minimum seemed deep enough to raise the barrier, and its way in lay within about 30 kJ/mol of that top, ωB97M-V at 25 °C settles it for all methods. Every method's barrier is along the path that is lowest by ωB97M-V, which needn't be its own lowest. Rates are Eyring's, with no tunnelling or recrossing. The continuum is that of pure water at 25 °C at every temperature, which is a rough stand-in for a hot or concentrated bath, and its own entropy is counted in the energy. Bringing molecules together costs a gas's entropy here, so a barrier from the separate reactants probably grows too fast with temperature, by roughly 15 kJ/mol in 100 K, and these rates give no reliable activation energy."}, "known_errors": "These calculations missed their check against measurements, in every method. On 31 measured rates of molecules in water, ωB97M-V's barriers are 13 kJ/mol (17%) off on average, which is over a hundredfold in rate. It orders 49 of 53 clearly different pairs of molecules' rates rightly, but its differences are about as far off as the measured ones are large. Against 19 etch rates of Si, Ge and their compounds, each taken as one site's barrier, it's 27 kJ/mol (30%) off, and orders only 16 of 21 clear pairs rightly, so it doesn't predict selectivities. Its 22 activation energies are 30 kJ/mol (51%) too low on average. No molecule tested an oxidation, fluoride's attack on Si, or any bond of Si or Ge but Si–O, and nothing tested HfO₂, ZrO₂, a low-k film or any III–V compound but AlN. For Si–Si and Si–H bonds, ωB97M-V's barriers are 4 kJ/mol (5%) off on average against five etch rates of silicon, in baths with no oxidant. In our own tests, three new searches in place of the one, with an earlier and less thorough way of following them up, moved 102 barriers by 4 kJ/mol (6%) on average, 13 of them by over 10, and by at most 26. Converging and vibrating the structures again in a triple-zeta basis on every atom moved 21 smaller cases' barriers by 1.2 kJ/mol (1.4%) on average, and by at most 4. The forces leave out the grid's response. Adding it, on a finer grid, moved 34 structures' free energies by 0.3 kJ/mol on average (0.4% of a typical barrier), and by at most 3.", "separate_reactants": {"about": "The zero of every level is the cluster alone at 1 mol/L, and the etchant together with its waters at 1 mol/L, each in the continuum. That leaves out the coming together of F⁻ and NH₄⁺ from a dilute bath, whose free energy is −6 kJ/mol by ωB97M-V at 1 mol/L, from three waters round each. The etchant's waters are arranged as in a further search, for forms with fewer hydrogen bonds, whose softer vibrations lower the free energy. ", "cluster": {"centre": "Si1", "centre's_charge": 0.43, "centre's_neighbours": [{"atoms": "Si1–H3", "group": "H, which leaves", "length_ang": 1.486, "bond_order": 0.96, "charge": -0.13}, {"atoms": "Si1–Ge2", "group": "GeH₃", "length_ang": 2.39, "bond_order": 1.01, "charge": 0.23, "angle_from_the_leaving_atom": 110}, {"atoms": "Si1–H4", "group": "H", "length_ang": 1.486, "bond_order": 0.96, "charge": -0.13, "angle_from_the_leaving_atom": 109}, {"atoms": "Si1–H5", "group": "H", "length_ang": 1.486, "bond_order": 0.96, "charge": -0.13, "angle_from_the_leaving_atom": 109}], "highest_filled_eV": -10.049, "lowest_empty_eV": 1.314}, "etchant_with_its_waters": {"molecules": "F⁻ + NH₄⁺ + 3 H₂O", "highest_filled_eV": -11.274, "imaginary_modes_counted_as_real_per_cm": ["50i", "33i", "23i", "15i"]}}, "mechanism": "associative: the centre takes a new group, and the bond breaks afterwards", "lowest_path_found": [{"point": "the reactants' complex", "molecules": "GeSiH₆ + F⁻ + NH₄⁺ + 3 H₂O", "free_energy_at_25_C_kJ_per_mol": {"ωB97M-V": 45.4, "PBE0-D3(BJ)": 40.1, "r²SCAN-D4": 43.9, "LC-ωPBE-D3(BJ)": 45.5, "CCSD(T)": 49.2, "ωB97M-V in C-PCM": 52.4}, "energy_without_thermal_terms_by_ωB97M-V_kJ_per_mol": -24.4, "centre": "Si2", "centre's_charge": 0.43, "centre's_neighbours": [{"atoms": "Si2–H3", "group": "H, which leaves", "length_ang": 1.486, "bond_order": 0.96, "charge": -0.13}, {"atoms": "Si2–Ge1", "group": "GeH₃", "length_ang": 2.389, "bond_order": 1.01, "charge": 0.22, "angle_from_the_leaving_atom": 110}, {"atoms": "Si2–H12", "group": "H", "length_ang": 1.484, "bond_order": 0.96, "charge": -0.14, "angle_from_the_leaving_atom": 109}, {"atoms": "Si2–H13", "group": "H", "length_ang": 1.487, "bond_order": 0.96, "charge": -0.13, "angle_from_the_leaving_atom": 108}]}, {"point": "saddle 1", "what": "Between the two ends of its descents, Si2–F4 forms.", "unstable_mode_per_cm": "106i", "that_mode_mostly_changes": ["Si2–F4"], "free_energy_at_25_C_kJ_per_mol": {"ωB97M-V": 78.0, "PBE0-D3(BJ)": 76.6, "r²SCAN-D4": 77.6, "LC-ωPBE-D3(BJ)": 83.4, "CCSD(T)": 90.4, "ωB97M-V in C-PCM": 72.2}, "energy_without_thermal_terms_by_ωB97M-V_kJ_per_mol": 5.8, "centre": "Si2", "centre's_charge": 0.51, "centre's_neighbours": [{"atoms": "Si2–H3", "group": "H, which leaves", "length_ang": 1.483, "bond_order": 0.94, "charge": -0.15}, {"atoms": "Si2–Ge1", "group": "GeH₃", "length_ang": 2.386, "bond_order": 0.99, "charge": 0.2, "angle_from_the_leaving_atom": 118}, {"atoms": "Si2–F4", "group": "F", "length_ang": 2.271, "bond_order": 0.14, "charge": -0.74, "hydrogen_bonds_accepted": 1, "angle_from_the_leaving_atom": 79}, {"atoms": "Si2–H12", "group": "H", "length_ang": 1.523, "bond_order": 0.86, "charge": -0.23, "angle_from_the_leaving_atom": 100}, {"atoms": "Si2–H13", "group": "H", "length_ang": 1.483, "bond_order": 0.94, "charge": -0.15, "angle_from_the_leaving_atom": 117}], "other_imaginary_modes_counted_as_real_per_cm": ["22i", "10i"]}, {"point": "intermediate 1", "what": "an adduct", "molecules": "GeSiH₆F⁻ + NH₄⁺ + 3 H₂O", "free_energy_at_25_C_kJ_per_mol": {"ωB97M-V": 57.8, "PBE0-D3(BJ)": 56.7, "r²SCAN-D4": 58.3, "LC-ωPBE-D3(BJ)": 69.9, "CCSD(T)": 65.0, "ωB97M-V in C-PCM": 49.6}, "energy_without_thermal_terms_by_ωB97M-V_kJ_per_mol": -11.0, "centre": "Si2", "centre's_charge": 0.72, "centre's_neighbours": [{"atoms": "Si2–H3", "group": "H, which leaves", "length_ang": 1.488, "bond_order": 0.9, "charge": -0.19}, {"atoms": "Si2–Ge1", "group": "GeH₃", "length_ang": 2.543, "bond_order": 0.76, "charge": 0.0, "angle_from_the_leaving_atom": 90}, {"atoms": "Si2–F4", "group": "F", "length_ang": 1.833, "bond_order": 0.33, "charge": -0.67, "hydrogen_bonds_accepted": 1, "angle_from_the_leaving_atom": 89}, {"atoms": "Si2–H12", "group": "H", "length_ang": 1.486, "bond_order": 0.91, "charge": -0.17, "angle_from_the_leaving_atom": 120}, {"atoms": "Si2–H13", "group": "H", "length_ang": 1.487, "bond_order": 0.9, "charge": -0.19, "angle_from_the_leaving_atom": 120}]}, {"point": "saddle 2", "what": "Between the two ends of its descents, Si2–H3 breaks and H14 moves from N5 to H3.", "unstable_mode_per_cm": "629i", "that_mode_mostly_changes": ["N5–H14", "H3–H14", "Si2–H3"], "free_energy_at_25_C_kJ_per_mol": {"ωB97M-V": 106.9, "PBE0-D3(BJ)": 99.0, "r²SCAN-D4": 94.0, "LC-ωPBE-D3(BJ)": 112.8, "CCSD(T)": 116.2, "ωB97M-V in C-PCM": 101.5}, "energy_without_thermal_terms_by_ωB97M-V_kJ_per_mol": 47.8, "centre": "Si2", "centre's_charge": 0.81, "centre's_neighbours": [{"atoms": "Si2–H3", "group": "H₂, which leaves", "length_ang": 1.92, "bond_order": 0.27, "charge": -0.23}, {"atoms": "Si2–Ge1", "group": "GeH₃", "length_ang": 2.388, "bond_order": 0.97, "charge": 0.19, "angle_from_the_leaving_atom": 82}, {"atoms": "Si2–F4", "group": "F", "length_ang": 1.718, "bond_order": 0.46, "charge": -0.62, "hydrogen_bonds_accepted": 1, "angle_from_the_leaving_atom": 178}, {"atoms": "Si2–H12", "group": "H", "length_ang": 1.478, "bond_order": 0.92, "charge": -0.17, "angle_from_the_leaving_atom": 83}, {"atoms": "Si2–H13", "group": "H", "length_ang": 1.481, "bond_order": 0.91, "charge": -0.16, "angle_from_the_leaving_atom": 80}], "other_changing_bonds": [{"atoms": "H3–H14", "length_ang": 0.951, "bond_order": 0.52}, {"atoms": "N5–H14", "length_ang": 1.438, "bond_order": 0.33}]}, {"point": "the products' complex", "molecules": "GeSiH₆OF⁻ + NH₄⁺ + H₂ + 2 H₂O", "free_energy_at_25_C_kJ_per_mol": {"ωB97M-V": -10.6, "PBE0-D3(BJ)": 0.6, "r²SCAN-D4": -9.9, "LC-ωPBE-D3(BJ)": -2.3, "CCSD(T)": -1.4, "ωB97M-V in C-PCM": -22.6}, "energy_without_thermal_terms_by_ωB97M-V_kJ_per_mol": -60.3, "centre": "Si2", "centre's_charge": 0.96, "centre's_neighbours": [{"atoms": "Si2–H3", "group": "H₂, which leaves", "length_ang": 4.978, "bond_order": 0, "charge": 0.0}, {"atoms": "Si2–Ge1", "group": "GeH₃", "length_ang": 2.41, "bond_order": 0.92, "charge": 0.11}, {"atoms": "Si2–F4", "group": "F", "length_ang": 1.848, "bond_order": 0.36, "charge": -0.67, "hydrogen_bonds_accepted": 1}, {"atoms": "Si2–O7", "group": "OH", "length_ang": 1.812, "bond_order": 0.51, "charge": -0.92, "hydrogen_bonds_accepted": 1}, {"atoms": "Si2–H12", "group": "H", "length_ang": 1.488, "bond_order": 0.9, "charge": -0.19}, {"atoms": "Si2–H13", "group": "H", "length_ang": 1.486, "bond_order": 0.89, "charge": -0.2}]}], "barrier": {"at_25_C_kJ_per_mol": {"ωB97M-V": 106.9, "PBE0-D3(BJ)": 99.0, "r²SCAN-D4": 94.0, "LC-ωPBE-D3(BJ)": 112.8, "CCSD(T)": 116.2, "ωB97M-V in C-PCM": 101.5}, "range_over_the_methods_kJ_per_mol": 22.2, "that_range_as_percent_of_ωB97M-V's_barrier": 21, "by_ωB97M-V_it_runs": "from the separate reactants to saddle 2", "its_parts_by_ωB97M-V_kJ_per_mol": {"energy_in_a_vacuum": -64.1, "the_continuum": 111.9, "zero_point_energy": 2.6, "thermal_enthalpy": -3.7, "minus_T_times_entropy": 60.2}, "the_same_rise_by_the_structures'_B3LYP-D4_kJ_per_mol": 120.1}, "rates": [{"celsius": 25, "barrier_by_ωB97M-V_kJ_per_mol": 106.9, "log10_of_the_rate_per_second_with_1_mol_per_L_of_etchant_with_its_parts_together": {"ωB97M-V": -5.9, "PBE0-D3(BJ)": -4.6, "r²SCAN-D4": -3.7, "LC-ωPBE-D3(BJ)": -7.0, "CCSD(T)": -7.6, "ωB97M-V in C-PCM": -5.0}}, {"celsius": 80, "barrier_by_ωB97M-V_kJ_per_mol": 117.4, "log10_of_the_rate_per_second_with_1_mol_per_L_of_etchant_with_its_parts_together": {"ωB97M-V": -4.5, "PBE0-D3(BJ)": -3.3, "r²SCAN-D4": -2.6, "LC-ωPBE-D3(BJ)": -5.4, "CCSD(T)": -5.9, "ωB97M-V in C-PCM": -3.7}}], "net_reaction": {"about": "That bond's reaction with the neutral reagent, between separate molecules in the continuum with no explicit water, each at 1 mol/L but for water, which is pure. Against eight measured equilibria, ωB97M-V's net reactions are 28 kJ/mol (109%) too favourable for the four in which HF replaces a borate's OH, and 6 (47%) off on average for the rest. Against the NBS tables (Wagman et al., J. Phys. Chem. Ref. Data 11, Suppl. 2, 1982), ωB97M-V in SMD hydrates a lone HF 14 kJ/mol (43%) too weakly, and a water 4 kJ/mol (16%) too strongly, which by itself makes the side with HF too high.", "smiles": "F + [SiH3][GeH3] >> F[SiH2][GeH3] + [H][H]", "free_energy_at_25_C_kJ_per_mol": {"ωB97M-V": -81.6, "PBE0-D3(BJ)": -72.0, "r²SCAN-D4": -86.2, "LC-ωPBE-D3(BJ)": -76.4, "CCSD(T)": -80.3, "ωB97M-V in C-PCM": -85.2}, "energy_without_thermal_terms_by_ωB97M-V_kJ_per_mol": -78.8}, "starts_in_the_search": 10694, "series": ["Si–H, with H or GeH₃ on the centre, in which what changes is the number of GeH₃ groups on the centre", "Si(GeH₃)–H, with H or OH on the centre, in which what changes is the number of OH groups on the centre", "Si(GeH₃)–H, with H or F on the centre, in which what changes is the number of F groups on the centre", "SiH₂(GeH₃)–H with each etchant"], "structures_ang": {"the separate cluster": ["Si -0.064 -1.006 -0.659", "Ge 0.063 0.990 0.649", "H -1.444 -1.201 -1.174", "H 0.865 -0.924 -1.816", "H 0.305 -2.189 0.162", "H -0.323 2.220 -0.197", "H 1.495 1.201 1.182", "H -0.896 0.911 1.854"], "the reactants' complex": ["Ge -1.585 -1.613 -0.921", "Si -2.572 -0.326 0.834", "H -3.572 0.622 0.278", "F 1.457 2.154 -0.302", "N 2.122 -0.233 -1.126", "O 1.249 1.252 2.121", "O -0.938 2.364 -1.328", "O 1.606 -1.379 1.435", "H -0.852 -0.711 -1.936", "H -2.672 -2.399 -1.683", "H -0.569 -2.626 -0.357", "H -1.542 0.443 1.575", "H -3.263 -1.232 1.789", "H 3.088 -0.306 -1.460", "H 1.486 -0.568 -1.857", "H 1.885 0.776 -0.869", "H 1.995 -0.812 -0.266", "H 0.346 1.424 2.424", "H 1.299 1.654 1.206", "H -1.093 1.508 -1.754", "H -0.027 2.285 -0.935", "H 1.412 -0.465 1.767", "H 0.742 -1.813 1.367"], "saddle 1": ["Ge -0.161 -0.728 -2.140", "Si 0.475 1.569 -2.257", "H 1.585 1.929 -3.171", "F 2.278 0.927 -1.036", "N -1.922 -0.992 1.583", "O 1.641 0.394 1.309", "O 0.644 -2.136 1.502", "O -0.790 1.570 1.676", "H -1.499 -0.881 -1.375", "H 0.848 -1.696 -1.485", "H -0.435 -1.271 -3.567", "H -0.712 2.058 -3.077", "H 0.301 2.403 -1.044", "H -2.471 -1.234 2.414", "H -0.944 2.118 0.890", "H -2.477 -1.181 0.741", "H -1.035 -1.553 1.554", "H 2.371 0.650 1.891", "H 1.940 0.618 0.354", "H 1.088 -1.251 1.431", "H 0.792 -2.552 0.639", "H 0.131 1.220 1.560", "H -1.648 0.020 1.608"], "intermediate 1": ["Ge 2.165 -0.323 2.299", "Si 1.791 0.877 0.088", "H 0.626 1.588 0.679", "F 1.445 1.703 -1.511", "N -1.461 -1.272 0.820", "O -2.381 1.280 0.044", "O -0.840 -1.782 -1.883", "O -0.962 0.951 -2.314", "H 0.942 -1.214 2.752", "H 2.395 0.530 3.599", "H 3.335 -1.367 2.406", "H 3.136 1.508 0.121", "H 1.608 -0.439 -0.583", "H -2.200 -1.878 1.193", "H -1.165 -1.609 -0.128", "H -1.823 -0.296 0.699", "H -0.662 -1.278 1.467", "H -1.917 1.257 -0.827", "H -1.962 2.009 0.527", "H -0.862 -0.829 -2.138", "H 0.078 -2.057 -2.030", "H -1.231 1.342 -3.158", "H -0.056 1.300 -2.122"], "saddle 2": ["Ge 0.998 -1.265 1.378", "Si 1.372 -0.847 -0.943", "H 0.045 -2.222 -1.124", "F 2.600 0.349 -0.835", "N -2.224 -1.515 -0.873", "O -0.686 2.145 1.288", "O -2.096 1.529 -0.998", "O 1.960 2.594 0.664", "H 1.890 -0.396 2.293", "H 1.283 -2.747 1.704", "H -0.473 -0.984 1.756", "H 0.392 -0.036 -1.696", "H 2.144 -1.846 -1.717", "H -0.858 -1.937 -1.035", "H -2.814 -1.882 -1.624", "H -2.275 -0.486 -0.885", "H -2.594 -1.853 0.018", "H -0.716 1.357 1.852", "H 0.275 2.282 1.094", "H -1.566 1.757 -0.196", "H -1.458 1.562 -1.727", "H 2.283 1.827 0.149", "H 2.518 2.614 1.456"], "the products' complex": ["Ge -1.335 0.248 -1.367", "Si -0.734 -1.709 -0.095", "H 2.484 0.485 -3.196", "F -2.361 -1.622 0.776", "N 2.199 0.423 0.256", "O 0.350 1.538 2.084", "O 0.932 -1.758 -0.807", "O -2.272 0.670 2.164", "H -0.462 1.474 -0.990", "H -1.076 0.034 -2.884", "H -2.807 0.720 -1.244", "H -1.143 -3.036 -0.631", "H -0.107 -1.600 1.247", "H 1.514 0.820 0.944", "H 2.413 1.130 -0.454", "H 3.065 0.171 0.744", "H 1.782 -0.434 -0.210", "H 0.649 1.472 3.003", "H 1.741 0.469 -3.027", "H -0.583 1.207 2.095", "H 0.967 -1.825 -1.773", "H -2.384 -0.179 1.675", "H -2.834 1.303 1.692"]}, "run_times": ["search by a learned potential (OrbMol-v2) plus a model of solvation, 2 runs (15 to 23 atoms): 397 to 1,242 s each on 16 vCPUs (AMD EPYC).", "convergence of saddles, with the descents to their ends, by B3LYP-D4 in C-PCM water, in PySCF, 3 runs (23 atoms): 635 to 1,036 s each on 8 vCPUs (AMD EPYC, Intel Xeon).", "relaxation of the lowest candidates by B3LYP-D4 in C-PCM water, in PySCF, 3 runs (23 atoms): 269 to 399 s each on 8 vCPUs (AMD EPYC, Intel Xeon).", "vibrations by B3LYP-D4 in C-PCM water, in PySCF, 6 runs (23 atoms): 391 to 554 s each on 16 vCPUs (AMD EPYC, Intel Xeon).", "def2-TZVPD single points in PySCF, in four functionals in SMD water, and in ωB97M-V also in C-PCM and a vacuum, 11 runs (2 to 23 atoms): 5 to 583 s each on 4 vCPUs (AMD EPYC, Intel Xeon).", "search by a learned potential (OrbMol-v2) plus a model of solvation, 4 runs (2 to 8 atoms): 11 to 27 s each on 4 vCPUs (AMD EPYC).", "relaxation of the lowest candidates by B3LYP-D4 in C-PCM water, in PySCF, 5 runs (2 to 15 atoms): 12 to 152 s each on 4 vCPUs (AMD EPYC).", "vibrations by B3LYP-D4 in C-PCM water, in PySCF, 5 runs (2 to 15 atoms): 4 to 250 s each on 4 vCPUs (AMD EPYC)."]}